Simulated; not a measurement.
{"formula": "Pd5BiAs", "space_group": "P4/mmm", "property": "optical response and colour of a metal", "method": {"name": "r²SCAN", "program": "dft", "known_error": "In our tests on 21 metals, its reflectance near 633 nm missed the measured one by 4 percentage points in the median, but by 19 to 28 in copper, TiN and AuAl₂, and in an earlier test by 38 in VN."}, "notes": ["The spectrum is that of independent particles, without local fields or spin–orbit coupling. The free electrons' damping isn't calculated, but taken as 0.1 eV. The transitions between bands are smeared by 0.1 eV, and their lifetimes, which would smooth peaks and dips, are left out.", "A reflectance is a flat surface's at normal incidence, and the colour is that of its mirror reflection in daylight. They and ε are means over polarisations. The film is free-standing and has that mean ε, and the sunlight is AM1.5G. The sphere is far smaller than the wavelength, and a value for a range is a mean over photon energy.", "The lowest plasmon is taken as the first energy at which ε₁ rises through zero with an ε₂ under 2, or under 5 if that zero is sharp. The strongest peak of energy loss can lie far higher. Over 8 eV ε₁ often grazes zero, so the plasmon can be many eV wide, and another zero could have counted. Its energy hasn't been tested against measurement."], "values": {"unscreened_plasma_energy_of_free_electrons_eV": 4.53, "least_unscreened_plasma_energy_over_polarisations_eV": 4.32, "polarisation_of_plasmon_and_onset": "none, as they are those of the mean ε", "lowest_plasmon_eV": 19.46, "interband_onset_eV": null, "reflectance_percent": {"450 nm": 51, "550 nm": 58, "633 nm": 59, "650 nm": 59}, "permittivity_at_633_nm": {"ε1": -3.9, "ε2": 23}, "interband_ε2": {"0.5 eV": 44, "0.75 eV": 26, "1 eV": 21, "1.25 eV": 26, "1.5 eV": 29, "2 eV": 22, "3 eV": 13, "5 eV": 6.3}, "plasmonic_quality_−ε1/ε2_at_633_nm": 0.17, "colour_CIELAB": {"L*": 81, "a*": -1, "b*": 6, "C*": 6}, "sunlight_absorbed_by_an_opaque_piece_percent": 41, "daylight_through_a_10_nm_film_percent": 23, "width_of_hyperbolic_range_eV": 0.0, "absorption_of_a_small_sphere_in_water_um2_per_um3": {"400 to 700 nm": 17, "700 to 1350 nm": 5.1}, "mean_interband_ε2_from_800_to_2500_nm": 27}, "structure": {"cell": {"a": 4.069, "c": 7.208}, "sites": [["Pd", "1a", 0, 0, 0], ["Pd", "4i", 0, 0.5, 0.2974], ["Bi", "1c", 0.5, 0.5, 0], ["As", "1b", 0, 0, 0.5]], "relaxed_in": "r²SCAN", "starting_structure": "a calculated one, made by putting other elements into a structure from the Materials Project or the Crystallography Open Database and relaxing it with the learned potential PET-OMat"}, "ground_state": {"method": "r²SCAN", "program": "dft", "energy_above_hull_meV_per_atom": 2, "magnetic_order": "none"}, "notes_on_the_results": {"notes": ["The free electrons' plasma energy is 4.53 eV (4.6 across c and 4.3 along c). The mean ε₁ first rises through zero at 1.07 eV, but with an ε₂ of 23 that is too damped to count as a plasmon. The lowest zero that is sharp, or has little loss, is the plasmon at 19.46 eV.", "Up to 8 eV, the mean ε₂ of the transitions between bands has a local peak of 30 at 1.4 eV. It is already over 1 at 0.3 eV, the lowest energy that is looked at, so no onset is given. A clear window, in which it stays under 1 just above the plasmon, is looked for only where the plasmon lies under 5 eV.", "At 633 nm, depending on the polarisation, it reflects 61% across c and 57% along c, a contrast of 4 points.", "The absorption of a small sphere of it in water has no strong, clear peak between 0.5 and 5 eV, but rises to 70 μm² per μm³ by 5 eV. The sphere's plasmon needs ε₁ near −3.5 and a small ε₂.", "From 5.52 eV to 6.43 eV, ε₁ is negative for one polarisation and positive for another, and that is the widest of several such stretches. But to count as hyperbolic it has to be larger in size than ε₂ in both, and no such range is 0.05 eV wide. Within that stretch it comes nearest at 6.16 eV, where ε is 0.75 + 5.4i across c and −1.3 + 5.7i along c."]}, "run_times": {"this_property": ["r²SCAN single point with independent-particle optics (7 atoms, 486 k-points, 124 bands, k·p interpolation between the k-points): 80 s on 4 vCPUs (AMD EPYC)."]}}